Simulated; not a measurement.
{"formula": "FrCrMo2O8", "space_group": "P-3m1", "property": "refractive index and optical absorption", "method": {"name": "r²SCAN+U by independent particles, moved to HSE06's gap, without excitons, local fields, phonons or spin–orbit coupling", "program": "dft", "known_error": "We have no test on magnets, and in our tests on 54 other crystals with direct gaps over 1.2 eV, it missed the refractive index measured below the gap by 3% on average."}, "notes": ["In a magnet one shift for all transitions is crude, and those within an ion's own shell, which colour many such crystals, are missing.", "The onsets share the error of HSE06's gap. In our tests on 44 magnetic insulators of 3d metals, HSE06 missed the measured gap, mostly an edge of absorption, by 0.7 eV on average, and was usually too wide.", "The remaining notes are on the crystal's structure and ground state.", "Nearly all the compounds of Fr from which the hull is built are copies of like elements' compounds, so a missing competing phase is likelier than usual.", "In our tests on oxides, the gap in r²SCAN with a U missed measured ones by 0.5 eV on average, and was about as often too wide as too narrow.", "r²SCAN+U can choose the wrong magnetic order, or give one to a crystal that really has none."], "caution": "Some of these results are doubtful; see the notes after them.", "values": {"refractive_index_at_long_wavelengths": 1.86, "electronic_permittivity": 3.48, "refractive_index_at_589_nm": 1.91, "refractive_index_at_589_nm_by_polarisation": {"across c": 1.92, "along c": 1.9}, "birefringence_at_long_wavelengths": 0.009, "birefringence_at_589_nm": 0.017, "abbe_number": 26, "onset_of_direct_absorption_at_1_per_μm_eV": 4.48, "onset_above_band_gap_eV": 0.29, "onset_of_direct_absorption_at_10_per_μm_eV": 4.95, "direct_absorption_at_589_nm_per_μm": 0, "efficiency_of_an_ideal_solar_cell_0.5_μm_thick_by_direct_absorption_percent": 0.0}, "structure": {"cell": {"a": 5.686, "c": 8.285}, "sites": [["Fr", "1a", 0, 0, 0], ["Cr", "1b", 0, 0, 0.5], ["Mo", "2d", "1/3", "2/3", 0.2967], ["O", "2d", "1/3", "2/3", 0.0884], ["O", "6i", 0.1614, 0.8386, 0.3617]], "relaxed_in": "r²SCAN+U (U = 1 eV on Cr and 2.7 eV on Mo)", "starting_structure": "a guess, made by putting other elements into another crystal's structure, with its cell estimated from like compounds, by learned potentials and a fit to DFT's volumes"}, "ground_state": {"method": "r²SCAN+U", "program": "dft", "energy_above_hull_meV_per_atom": 0, "magnetic_order": "antiferromagnetic"}, "notes_on_the_results": {"notes": ["Every transition is moved up by 1.25 eV, which makes the least direct gap 4.35 eV, as in HSE06. The band gap in HSE06 is 4.19 eV, and without phonons nothing is absorbed between the two.", "The transition across r²SCAN+U's least direct gap is forbidden or nearly so: its Kane energy 2|p|²/m is under 0.01 eV. The first transition at that point whose mean Kane energy is 1 eV or more lies 1.32 eV higher.", "Some polarisation reaches 1 per μm at 4.45 eV, and at 4.81 eV all of them do, a spread of 0.36 eV. By axis, it is first reached at 4.47 eV across c and 4.81 eV along c.", "Up to 11 eV, the mean ε₂, smoothed by 0.1 eV, has peaks of 5.6 at 6.4 eV, 3.2 at 9.0 eV and 3.3 at 10.5 eV.", "The order of its spins splits polarisations that the given structure makes alike, so the spread of the onsets is unsure, and the birefringence may owe something to that order."]}, "run_times": {"this_property": ["HSE06 single point with band energies (24 atoms, 12 k-points, bands at 1 k-point, spin-polarised): 57 s on 32 vCPUs (Intel Xeon).", "r²SCAN+U single point with independent-particle optics, 2 runs (24 atoms, 120 k-points, spin-polarised): 54 s (1 k-point for the optics, 73 empty bands) and 45 min (120 empty bands, k·p interpolation between the k-points) on 16 vCPUs (AMD EPYC).", "Together these used 13 vCPU-hours."]}}